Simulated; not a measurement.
{"formula": "V3S", "space_group": "P4_2/nbc", "property": "vacancy", "of": {"defect": "V vacancy", "site": ["V", "8h", 0.6026, 0.25, 0], "charge": 0}, "method": {"name": "r²SCAN supercell, relaxed in a fixed cell", "program": "dft", "known_error": "In 25 pure metals the vacancy's energy was 0.3 eV from the measured one on average and up to 1.1 eV off; no alloy or metallic compound was checked, and of magnetic compounds only two oxides, whose O vacancies were 0.3 and 0.9 eV too high."}, "notes": ["It is in a supercell of 96 atoms that repeats every 9.3 Å.", "An element's sites are numbered in the order in which the structure lists them."], "caution": "Some of these results are doubtful; see the notes after them.", "values": {"formation_energy_with_its_atom_put_in_its_element_eV": 1.04, "the_same_with_no_atom_moved_eV": 1.39, "element_as": "bcc V (space group Im-3m)", "change_of_net_moment_muB": 0.0}, "structure": {"origin_choice": 2, "cell": {"a": 9.277, "c": 4.624}, "sites": [["V", "8h", 0.6026, 0.25, 0], ["V", "8j", 0.0471, 0.0471, 0.25], ["V", "8j", 0.6603, 0.6603, 0.25], ["S", "8i", 0.541, 0.25, 0.5]], "relaxed_in": "r²SCAN", "starting_structure": "a calculated one from the Materials Project"}, "ground_state": {"method": "r²SCAN", "program": "dft", "energy_above_hull_meV_per_atom": 32, "magnetic_order": "none"}, "notes_on_the_results": {"notes": ["Of the sites that DFT relaxed, the cheapest is V1.", "Relaxing moves the nearest atoms: 4 S by 0.06 to 0.18 Å inwards; 5 V by 0.02 to 0.13 Å inwards.", "A learned potential (PET-OMat) finds the crystal itself ready to distort, which may be its own error, so DFT started from the undistorted crystal. Other minima weren't looked for, and one may be lower. Also relaxed: V2, 0.35 eV higher (its largest move is S's 0.26 Å); V3, 1.60 eV higher (its largest move is S's 0.30 Å). That comparison is only on the relaxation's coarser k-points.", "The crystal lies above a mixture that has elemental V, so V's chemical potential in it may be above the element's, which would raise the energy by as much."]}, "run_times": {"this_property": ["The learned potential PET-OMat, relaxations of a supercell with a vacancy (95 atoms, 3 defect positions): 44 s on 16 vCPUs (AMD EPYC).", "r²SCAN relaxation in a fixed cell, 4 runs (18 k-points): from 1.8 min (96 atoms, 4 steps) to 3.4 min (95 atoms, 6 steps) on 16 vCPUs (AMD EPYC), summing to 11 min.", "r²SCAN single point, 9 runs: from 31 s (32 atoms, 450 k-points) to 6.8 min (95 atoms, 150 k-points) on 16 vCPUs (AMD EPYC), summing to 36 min.", "r²SCAN single point (32 atoms, 54 k-points): 21 s on 4 vCPUs (AMD EPYC).", "Together these used 13 vCPU-hours.", "Its runs, timed or not, include those on the perfect crystal, but not any shared ones behind its element's energy."]}}